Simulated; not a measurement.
{"formula": "SrHfGe2O7", "space_group": "C2", "property": "piezoelectric response", "method": {"name": "r²SCAN, from the Berry phases and stresses of strained cells, the Born charges and the vibrations at Γ, at 0 K", "program": "dft", "known_error": "In our tests of r²SCAN on three crystals like wurtzite, d₃₃ was 2 to 20% from the measured one, and a soft crystal's coefficients, or those whose electrons' and atoms' parts largely cancel, can be much further off."}, "notes": ["The coefficients are the independent ones of one domain, in Voigt's notation, with x along a and y in the plane of a and b. e is for a held strain, and d for a free crystal. Both change sign in the inverted crystal.", "The values leave out spin–orbit coupling.", "The remaining notes are on the crystal's structure and ground state.", "The gap in r²SCAN is typically 20 to 30% too narrow, by our tests."], "values": {"largest_longitudinal_e_C_per_m2": 0.83, "largest_longitudinal_d_pC_per_N": 6.2, "largest_shear_d_pC_per_N": 12.4, "size_of_hydrostatic_d_pC_per_N": 3.0, "largest_longitudinal_g_mV_m_per_N": 55.5, "largest_thickness_coupling_k2_percent": 3.3, "largest_shear_thickness_coupling_k2_percent": 7.0, "largest_clamped_film_e31f_C_per_m2": 0.97, "largest_harvesting_figure_GPa": 6.7, "e_C_per_m2": {"e14": 0.47, "e16": 0.34, "e21": -0.09, "e22": -0.38, "e23": -0.36, "e25": 0.1, "e34": -0.73, "e36": -0.07}, "d_pC_per_N": {"d14": 5.3, "d16": 4.5, "d21": 1.1, "d22": -3.1, "d23": -1.1, "d25": 3.2, "d34": -11.3, "d36": 3.2}, "elastic_constants_GPa": {"C11": 239, "C12": 77.1, "C13": 99.4, "C22": 157, "C23": 109, "C33": 196, "C44": 70.4, "C55": 81.3, "C66": 50.0, "C15": -4.7, "C25": 41.9, "C35": 25.3, "C46": 20.4}}, "structure": {"cell": {"a": 7.2, "b": 8.835, "c": 4.846, "beta": 100.15}, "sites": [["Sr", "2a", 0, 0, 0], ["Hf", "2a", 0, 0.5949, 0], ["Ge", "4c", 0.2165, 0.2713, 0.4275], ["O", "2b", 0, 0.1935, 0.5], ["O", "4c", 0.1224, 0.7771, 0.2628], ["O", "4c", 0.1758, 0.439, 0.235], ["O", "4c", 0.2169, 0.6284, 0.7846]], "relaxed_in": "r²SCAN", "starting_structure": "a calculated one from the Open Quantum Materials Database"}, "ground_state": {"method": "r²SCAN", "program": "dft", "energy_above_hull_meV_per_atom": 10, "magnetic_order": "none"}, "notes_on_the_results": {"notes": ["The longitudinal e is largest in size along (x, y, z) = (−0.15, 0.64, 0.75), at −0.83 C/m². Of that, −0.06 comes from the electrons with the atoms held, and −0.77 from the atoms' shifts, to which the vibration at 59 cm⁻¹ (75% Sr and 12% Hf, by kinetic energy) gives −0.46.", "A plate's most nearly longitudinal thickness vibration has a coupling k² of up to 3.3%, with the plate's normal along (x, y, z) = (−0.25, 0.71, 0.66). Along it, the static permittivity with the cell held is 12.2, and the stiffness against stretching is 178 GPa. A shear thickness vibration's k² is up to 7.0%, with the normal along (x, y, z) = (−0.24, 0.00, 0.97). Its motion is along (x, y, z) = (0.00, 1.00, 0.00), with an e of 0.77 C/m² in size and a stiffness at zero field of 59.9 GPa. The static permittivity along that normal is 14.8.", "In a film that its substrate holds in the plane, the transverse coefficient e₃₁,f, which is the charge on its faces for a stretch in the plane, is up to 0.97 C/m² in size, with the film's normal along (x, y, z) = (−0.59, 0.37, 0.72). With that normal, e₃₁,f is +0.97 C/m² for a stretch along (x, y, z) = (−0.37, 0.67, −0.64), against −0.13 for one across that. Of the +0.97, +0.02 comes from the electrons with the atoms held, and +0.95 from the atoms' shifts, to which the vibration at 59 cm⁻¹ (75% Sr and 12% Hf, by kinetic energy) gives +0.91. The harvesting figure e₃₁,f²/ε is up to 6.7 GPa, with the normal along (x, y, z) = (−0.52, 0.44, 0.73), where e₃₁,f is 0.96 C/m² in size and the film's relative permittivity is 15.6.", "In size, the largest longitudinal d is 6.2 pC/N, along (x, y, z) = (−0.22, 0.65, 0.73). The largest voltage coefficient g of a plate with electrodes on its faces, which is d over the free crystal's permittivity, both along its normal, is 55.5 mV m/N, along (x, y, z) = (−0.12, 0.75, 0.64). The largest shear coefficient of any cut is 12.4 pC/N in size, with the field along (x, y, z) = (−0.25, 0.00, 0.97), and the shear in a plane that contains the field. The hydrostatic coefficient, which is the polarisation that an equal pressure on all sides gives, is 3.0 pC/N in size. For a field along the polar axis, in whichever sense gives the larger result, the least of the three principal strain coefficients is −2.0 pC/N."]}, "run_times": {"this_property": ["r²SCAN DFPT Γ-point phonons, permittivity and Born charges with their ground state (11 atoms, 64 k-points, further k-points of its own for the field's response): 31 s on 16 vCPUs (AMD EPYC).", "r²SCAN single point with Berry-phase polarisation, 9 runs (11 atoms, 5×5×5 k-mesh): 14 to 24 s each on 4 vCPUs (AMD EPYC), summing to 2.8 min.", "Together these used 20 vCPU-minutes."]}}